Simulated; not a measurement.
{"formula": "Ca3Al2Si3O12", "space_group": "Ia-3d", "property": "doping limits", "method": {"name": "r²SCAN supercells of the charged native defects, at one k-point, corrected for their size, and set against HSE06's band edges", "program": "VASP 6.6.1, with our DFT code for the band edges and the permittivity, and pydefect 0.10.1 for the correction", "known_error": "Where two crystals' limits differed by 0.75 eV or more, the one with the lower value had reached the higher measured carrier density in 26 of 26 p-type pairs, mostly against three oxides, and 36 of 47 n-type ones, and in wide gaps the limits can be too hopeful by 0.7 eV or more."}, "notes": ["A limit is the Fermi level at which the first of these native defects costs nothing, and says nothing of whether a dopant dissolves or is shallow.", "The remaining notes are on the crystal's structure and ground state.", "The gap in r²SCAN is typically 20 to 30% too narrow, by our tests."], "caution": "Some of these results are doubtful; see the notes after them.", "structure": {"cell": {"a": 11.846}, "sites": [["Ca", "24c", 0.125, 0, 0.25], ["Al", "16a", 0, 0, 0], ["Si", "24d", 0.375, 0, 0.25], ["O", "96h", 0.0383, 0.0451, 0.6512]], "relaxed_in": "r²SCAN", "starting_structure": "a measured one from the Crystallography Open Database"}, "values": {"host_band_gap_eV": 7.07, "p_type_limit_above_valence_band_eV": 0.92, "n_type_limit_below_conduction_band_eV": 1.39, "growth_for_these_limits": "the best for each doping", "are_only_lower_bounds": true}, "ground_state": {"method": "r²SCAN", "program": "our DFT code", "energy_above_hull_meV_per_atom": 0, "magnetic_order": "none"}, "notes_on_the_results": {"notes": ["The limits are from vacancies of Ca, Al, Si and O; the vacancy of a whole SiO₄ ion; interstitial Ca, Al, Si and O; the antisites O on Ca, O on Al, O on Si, Ca on O, Al on O, Al on Ca, Si on O, Si on Ca, Si on Al, Ca on Al and Al on Si. Net charges are in brackets, with any spin. With its electrons paired, each is taken at its usual charges, or, if it has none, at growing charges of both signs, up to one that is too great for it, and beyond 4 only as far as its ions' full charges lead. Unpaired electrons are tried where one of those states has a level for them. A listed state needn't be the defect's stable one anywhere in the gap, and at a high charge may include carriers that the host traps beside it. No molecular ion was calculated as an interstitial. The supercell has 80 atoms, and its images lie 10.3 Å apart. There, at one mean-value k-point, away from Γ, VASP relaxed 121 defect structures with PBEsol, and then, with r²SCAN, each defect's best at each charge that it held. A relaxation stops, often at its first step in the second functional, once it is predicted to gain under 4 meV more in the first or 8 meV in the second, and that gain is counted. One that runs out of steps may have up to 50 meV left. The size correction (after Kumagai and Oba) uses a static permittivity of 8.6.", "Aligned by the mean electrostatic potential, HSE06's valence-band top lies 0.86 eV below r²SCAN's, and its conduction-band bottom 0.33 eV above r²SCAN's, whose gap is 5.87 eV with the supercell's settings. The chemical potentials are bounded by the crystal's competing phases, calculated in our DFT code with r²SCAN at 0 K, and by O₂ at 1000 K and 1 bar, with free energies from CODATA and the NIST-JANAF tables. Any lower form of its own formula is ignored.", "p-type limit: 0.92 eV, counted from the valence-band top into the gap. With the Fermi level there, Si on Al (+) and the SiO₄ vacancy (4+) cost nothing. This is in the growth that favours p-type doping most, with chemical potentials, counted from the elements at 0 K, of −6.14 eV for Ca, −6.62 eV for Al, −7.13 eV for Si and −1.10 eV for O, in equilibrium with O₂ gas at 1000 K and 1 bar and solid Al₂O₃ from the Materials Project.", "In that growth, with the Fermi level at the valence-band top, the formation energies, in the order in which the donors would pin it, are −0.92 eV for Si on Al (+), −3.68 eV for the SiO₄ vacancy (4+), −1.40 eV for the O vacancy (2+), −0.15 eV for Al on Ca (+), −0.15 eV for Ca on O (4+), 0.15 eV for the SiO₄ vacancy (3+, spin 1/2), 0.44 eV for interstitial Al (3+), 0.31 eV for Si on Ca (2+), 1.54 eV for interstitial Si (4+), 1.93 eV for Al on O (5+), 2.45 eV for Si on O (6+), 2.05 eV for Al on O (4+, spin 1/2), 2.81 eV for Si on O (5+, spin 1/2), 3.53 eV for Si on O (4+), 3.27 eV for Ca on O (3+, spin 1/2), 2.55 eV for interstitial Ca (2+), 4.31 eV for Al on O (3+), 4.80 eV for interstitial Si (3+, spin 1/2), 6.71 eV for Si on O (3+, spin 1/2), 4.83 eV for interstitial Al (2+, spin 1/2), 6.23 eV for O on Ca (2+, spin 1), 3.25 eV for the O vacancy (+, spin 1/2), 6.84 eV for O on Si (2+, spin 1), 7.25 eV for Ca on O (2+), 7.39 eV for O on Al (2+, spin 3/2), 3.87 eV for Si on Ca (+, spin 1/2), 7.91 eV for Al on O (2+, spin 1/2), 9.03 eV for Si on O (2+), 5.86 eV for O on Ca (+, spin 1/2), 6.41 eV for O on Si (+, spin 1/2), 8.04 eV for O on Al (+, spin 1), 12.22 eV for Al on O (+), 12.43 eV for Ca on O (+, spin 1/2) and 13.26 eV for Si on O (+, spin 1/2). Where a defect costs more at a greater charge, by these energies it never takes that charge with the Fermi level in the gap. Si on Al (+) has 6 O at 1.82 Å, where Al had 6 O at 1.92 Å.", "n-type limit: 1.39 eV, counted from the conduction-band bottom into the gap. With the Fermi level there, the Ca vacancy (2−) and Al on Si (−) cost nothing. This is in the growth that favours n-type doping most, with chemical potentials, counted from the elements at 0 K, of −2.81 eV for Ca, −1.76 eV for Al, 0.00 eV for Si and −4.52 eV for O, in equilibrium with elemental Si and solid CaSiO₃ from the Materials Project.", "In that growth, with the Fermi level at the conduction-band bottom, the formation energies, in the order in which the acceptors would pin it, are −2.78 eV for the Ca vacancy (2−), −1.39 eV for Al on Si (−), −2.29 eV for the Al vacancy (3−), −0.51 eV for Ca on Al (−), −0.24 eV for O on Ca (4−), 0.12 eV for the Si vacancy (4−), 1.88 eV for O on Al (5−), 0.77 eV for interstitial O (2−), 3.04 eV for O on Si (6−), 2.41 eV for O on Ca (3−, spin 1/2), 3.76 eV for O on Al (4−, spin 1/2), 2.87 eV for the Si vacancy (3−, spin 1/2), 4.89 eV for O on Si (5−, spin 1/2), 2.23 eV for the Al vacancy (2−, spin 1/2), 6.68 eV for O on Si (4−), 5.07 eV for O on Al (3−), 4.58 eV for O on Ca (2−), 2.34 eV for the Ca vacancy (−, spin 1/2), 5.17 eV for Si on O (2−), 10.51 eV for Ca on O (4−), 8.10 eV for O on Si (3−, spin 1/2), 9.30 eV for Al on O (3−), 10.77 eV for Ca on O (3−, spin 1/2), 8.24 eV for O on Al (2−, spin 1/2), 8.36 eV for Al on O (2−, spin 1/2), 4.46 eV for interstitial O (−, spin 1/2), 10.10 eV for Ca on O (2−), 10.98 eV for O on Si (2−), 6.20 eV for Si on O (−, spin 1/2), 8.07 eV for O on Ca (−, spin 1/2), 9.41 eV for Al on O (−), 10.72 eV for Ca on O (−, spin 1/2), 12.38 eV for O on Al (−) and 14.49 eV for O on Si (−, spin 1/2). Where a defect costs more at a greater charge, by these energies it never takes that charge with the Fermi level in the gap. Around the Ca vacancy (2−), its 8 nearest O (at first 2.32 to 2.49 Å away) move about 0.05 Å outwards.", "HSE06 often falls short in a gap this wide. DD-RSH-CAM, a hybrid whose exact exchange follows the crystal's screening in r²SCAN, puts the band edges 9.2 eV apart, by our DFT code and without spin–orbit coupling. In oxides that is often 0.5 eV or more too wide. With its edges in place of HSE06's, the same defects would give a p-type limit of 2.42 eV and an n-type limit of 2.01 eV. That can't be trusted across so large a difference, but the limits from HSE06 are probably too hopeful.", "O on Ca (4+), O on Ca (3+), O on Al (3+), O on Si (4+), O on Si (3+) and Si on Ca (3+) are left out, since each doesn't hold that charge here, and takes electrons from the valence band or from distant atoms. Si on O (4−) and Si on O (3−) are left out, since each doesn't hold that charge here, and gives electrons to the conduction band or to distant atoms. Whether a defect holds a charge was tested only in PBEsol or r²SCAN, so a state that is left out might be held with the Fermi level between r²SCAN's band edge and HSE06's. A hole or an electron in a wide orbital that is made of a band's own states is taken to move with that band's edge from r²SCAN to HSE06. The formation energies above include that change, which is 0.86 eV for O on Ca (2+, spin 1) and 0.86 eV for O on Si (2+, spin 1)."]}, "run_times": {"this_property": ["Our DFT code, r²SCAN single point (80 atoms, 3×3×3 k-mesh): 8 s on 16 vCPUs (AMD EPYC).", "Our DFT code, HSE06 single point (80 atoms, 2×2×2 k-mesh): 2.9 min on 16 vCPUs (AMD EPYC).", "Our DFT code, r²SCAN single point with band energies (80 atoms, 3×3×3 k-mesh, bands at 4 k-points): 12 s on 16 vCPUs (AMD EPYC).", "Our DFT code, r²SCAN DFPT Γ-point phonons, permittivity and Born charges with their ground state (80 atoms, 3×3×3 k-mesh, further k-points of its own for the field's response): 9.0 min on 16 vCPUs (Intel Xeon).", "pydefect, finite-size charge corrections, 195 runs: 2 to 4 s each on 4 vCPUs, summing to 7.5 min.", "Our DFT code, r²SCAN DFPT permittivity and Born charges with their ground state (80 atoms, 3×3×3 k-mesh, further k-points of its own for the field's response): 54 s on 16 vCPUs (AMD EPYC).", "Our DFT code, RPA@r²SCAN dielectric matrix at one q-point with its ground state (80 atoms, 1 k-point, 3,468 empty bands, 100 eV screening cutoff): 5.2 min on 16 vCPUs (Intel Xeon).", "Our DFT code, DD-RSH-CAM single point (80 atoms, 2×2×2 k-mesh): 4.4 min on 16 vCPUs (AMD EPYC).", "Its runs, timed or not, include those on the perfect crystal, and any on an element, but not those behind its hull of competing phases."]}}